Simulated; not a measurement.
{"formula": "Nb2FePt", "space_group": "P4/mmm", "property": "electric field gradients and quadrupole couplings", "method": {"name": "r²SCAN", "program": "dft", "known_error": "These runs use the DFT code's usual PAW data, as the ground state did."}, "notes": ["The gradients are for atoms at rest. Vzz is the tensor's principal value of largest size. A coupling is the size of eQVzz/h, for the isotope's tabulated quadrupole moment Q (Stone, IAEA, INDC(NDS)-0833, 2021).", "Spin–orbit coupling is left out, which can move the gradients at and beside Pt. In our tests it moved some heavy elements' by next to nothing, and Bi's in Bi₂Se₃ by over half.", "We haven't compared a gradient at Pt with measurement, so the known error doesn't cover it.", "The gradients are those of the magnetic state, whose order, uneven filling of the orbitals or slight distortion can give a site a gradient or an asymmetry that the structure's symmetry forbids. Where it makes a site's atoms differ, the largest is given. An NQR line leaves out the hyperfine field of that order, which would split it.", "The remaining notes are on the crystal's structure and ground state.", "r²SCAN puts the magnetic metals Cr, Fe and Co too low in energy beside many of their compounds, so one that has been made can seem unstable, most of all where that element is among its competing phases.", "r²SCAN can give a metal moments that are too large, or that the real one lacks, and can choose the wrong order."], "caution": "Some of these results are doubtful; see the notes after them.", "structure": {"cell": {"a": 2.882, "c": 7.438}, "sites": [["Nb", "2g", 0, 0, 0.2265], ["Fe", "1c", 0.5, 0.5, 0], ["Pt", "1d", 0.5, 0.5, 0.5]], "relaxed_in": "r²SCAN", "starting_structure": "a calculated one from the Alexandria database"}, "values": {"sites": {"Nb": {"Vzz_1e21_V_per_m2": -0.5, "asymmetry": 0.0, "isotope": "93Nb", "quadrupole_coupling_size_MHz": 3.84, "highest_NQR_line_MHz": 0.64}, "Fe": {"Vzz_1e21_V_per_m2": -0.72, "asymmetry": 0.0}, "Pt": {"Vzz_1e21_V_per_m2": -4.91, "asymmetry": 0.0, "Vzz_axis": "along c"}}}, "ground_state": {"method": "r²SCAN", "program": "dft", "energy_above_hull_meV_per_atom": 146, "magnetic_order": "ferromagnetic", "kind_of_order_is_decided_in_this_method": false}, "notes_on_the_results": {"notes": ["By Löwdin's projections in the DFT code, Pt's d orbitals hold 8.91 electrons, and dxy + dx²−y² − (dxz + dyz)/2 − dz² is −0.01, with z along the axis of Vzz. These counts move charge from anions to cations, so they compare only between sites with like neighbours, and to about 0.03 electron. A positive imbalance makes Vzz more positive, but uneven p orbitals, which aren't counted, often outweigh it.", "The gradient at Pt is what is left of large parts that cancel.", "At Nb and Fe, a coarser mesh of k-points may change the gradient by up to a quarter, or by 0.04 × 10²¹ V/m² where it is small.", "The remaining notes are on the crystal's structure and ground state.", "The magnetic order is undecided, since the lowest states are too close to rank with confidence."]}, "run_times": {"this_property": ["r²SCAN single point with electric field gradients (4 atoms, 16,038 k-points, spin-polarised): 78 s on 16 vCPUs (Intel Xeon).", "r²SCAN single point with electric field gradients on a coarser k-mesh as a check (4 atoms, 6,272 k-points, spin-polarised): 84 s on 4 vCPUs (Intel Xeon).", "r²SCAN single point (4 atoms, 3,456 k-points, spin-polarised): 2.5 min on 4 vCPUs (Intel Xeon).", "Together these used 36 vCPU-minutes."]}}